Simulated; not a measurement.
{"formula": "Rb2K2OI2", "space_group": "I4/mmm", "property": "point defect", "of": {"defect": "F on O's site"}, "method": {"name": "DD-RSH-CAM supercell at one k-point, with the atoms held where r²SCAN+rVV10 left them after a search in PBEsol, and corrected for its size", "program": "VASP 6.6.1, with our DFT code for the band gap and the permittivities, and pydefect 0.10.1 for the correction", "known_error": "Seventeen donors' levels were 0.19 eV from measured ones on average, but the six deeper than 0.1 eV were 0.4 off and the worst 1.7."}, "notes": ["Charges from +1 to −1 were calculated, in a supercell of 56 atoms whose images lie 10.6 Å apart. There, at one mean-value k-point, away from Γ, VASP relaxed ten defect structures with PBEsol, and then, with r²SCAN+rVV10, the best at each charge that the defect held. A relaxation stops, often at its first step in the second functional, once it is predicted to gain under 4 meV more in the first or 8 meV in the second, and that gain is counted. One that runs out of steps may have up to 50 meV left. The size correction (after Kumagai and Oba) uses a static permittivity of 5.6 to 6.0 by axis.", "The remaining notes are on the crystal's structure and ground state.", "The gap in r²SCAN+rVV10 is typically 20 to 30% too narrow, by our tests."], "caution": "Some of these results are doubtful; see the notes after them.", "structure": {"cell": {"a": 5.289, "c": 17.948}, "sites": [["Rb", "4e", 0, 0, 0.1495], ["K", "4c", 0, 0.5, 0], ["O", "2a", 0, 0, 0], ["I", "4e", 0, 0, 0.3583]], "relaxed_in": "r²SCAN+rVV10", "starting_structure": "a calculated one, made by putting other elements into a structure from the Materials Project or the Crystallography Open Database and relaxing it with the learned potential PET-OMat"}, "values": {"stable_charges": null, "transition_levels": null}, "ground_state": {"method": "r²SCAN+rVV10", "program": "our DFT code", "energy_above_hull_meV_per_atom": 0, "magnetic_order": "none"}, "notes_on_the_results": {"notes": ["VASP then ran DD-RSH-CAM on two of the defect's structures and on the perfect cell, with the atoms held. Those are the states that were stable in r²SCAN or might become so, and the hybrid hasn't tested any other charge. The valence-band top is the perfect cell's highest level, moved by r²SCAN's step from its k-point to the true top, and the gap of 4.4 eV is DD-RSH-CAM's by our DFT code. These values leave out spin–orbit coupling, which hardly changes the ground state's gap. DD-RSH-CAM's share of exact exchange falls from 100% at short range to 35% at long range, which is the inverse of the crystal's electronic permittivity, and is half way between at 0.4 Å.", "Its levels in DD-RSH-CAM aren't settled, since at a charge of 0 a carrier has a wide orbital, which in so small a cell gains up to 0.5 eV too much by exchange with itself.", "Counting from the valence-band top, the study from r²SCAN+rVV10's energies, in HSE06's gap of 2.4 eV, has (+1/0) shallow, about 0.14 eV from the conduction-band bottom by a hydrogen-like model.", "These further numbers aren't settled. By DD-RSH-CAM's own states, at +1 and 0, (+1/0) lies 0.40 eV below the conduction-band bottom. The energy of so spread an electron depends on the cell. At its one k-point, the perfect crystal's lowest empty level lies 0.46 eV above the conduction-band bottom, and the electron gains up to 0.49 eV by exchange with itself."]}, "run_times": {"this_property": ["Our DFT code, r²SCAN DFPT permittivity and Born charges with their ground state (7 atoms, 75 k-points, further k-points of its own for the field's response): 47 s on 4 vCPUs (Intel Xeon).", "Our DFT code, RPA@r²SCAN dielectric matrix at one q-point with its ground state (7 atoms, 9 k-points, 1,047 empty bands, 150 eV screening cutoff): 27 s on 16 vCPUs (Intel Xeon).", "Our DFT code, DD-RSH-CAM single point (7 atoms, 75 k-points): 40 s on 16 vCPUs (Intel Xeon).", "Our DFT code, r²SCAN single point, 2 runs (7 atoms): 6 s (147 k-points) and 7 s (36 k-points) on 4 vCPUs.", "Our DFT code, r²SCAN single point with band energies, 3 runs (7 atoms): from 5 s (36 k-points, bands at 4 k-points) to 11 s (72 k-points, bands at 4 k-points) on 4 vCPUs, summing to 27 s.", "Our DFT code, HSE06 single point (7 atoms, 75 k-points): 34 s on 16 vCPUs (Intel Xeon).", "Our DFT code, r²SCAN DFPT Γ-point phonons, permittivity and Born charges with their ground state (7 atoms, 75 k-points, further k-points of its own for the field's response): 29 s on 16 vCPUs (Intel Xeon).", "pydefect, finite-size charge corrections, 11 runs: 1 to 3 s each on 4 vCPUs (AMD EPYC), summing to 23 s.", "Its runs, timed or not, include those on the perfect crystal, and the semilocal search for the defect's structures."]}}